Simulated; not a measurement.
{"formula": "C5H9Br4FeN2", "space_group": "P2_1", "property": "effective masses", "method": {"name": "r²SCAN+rVV10 without spin–orbit coupling or phonons, as the bare bands' conductivity masses, averaged over each edge's carriers at 300 K", "program": "The DFT code and BoltzTraP2 26.3.1"}, "notes": ["A carrier's mass is the harmonic mean over directions.", "The distance to the next band is the least at one k-point, among the states within 0.1 eV of the edge.", "The moments are held in their order, which a real crystal may have lost at 300 K. Another order, even of nearly the same energy, can halve or double a heavy mass.", "Values are capped at 50 mₑ. A heavier mass is only rough, and the interpolation's noise can make it far too light.", "The remaining notes are on the crystal's structure and ground state.", "Without a U, the gap in r²SCAN+rVV10 of a compound with moments on an open d shell can be several times too narrow.", "r²SCAN+rVV10 can choose the wrong magnetic order, or give one to a crystal that really has none."], "caution": "Some of these results are doubtful; see the notes after them.", "values": {"electron_mass_mₑ": 34, "electron_masses_by_direction_mₑ": {"along c": 12, "along b": "over 50", "along a": "over 50"}, "electron_density_of_states_mass_mₑ": 16, "effective_density_of_conduction_states_at_300_K_per_cm3": 1.6e+21, "distance_to_the_next_conduction_band_of_its_spin_eV": 0.0, "hole_mass_mₑ": 5.4, "hole_masses_by_direction_mₑ": {"along c": 1.9, "along b": "over 50", "along a": "over 50"}, "hole_density_of_states_mass_mₑ": 8.4, "effective_density_of_valence_states_at_300_K_per_cm3": 6.1e+20, "distance_to_the_next_valence_band_of_its_spin_eV": 0.0}, "structure": {"cell": {"a": 6.684, "b": 14.039, "c": 6.483, "beta": 90.06}, "sites": [["N", "2a", 0.0877, 0, 0.46], ["N", "2a", 0.1228, 0.4002, 0.4088], ["H", "2a", 0.0998, 0.0672, 0.1742], ["H", "2a", 0.0264, 0.8753, 0.8787], ["H", "2a", 0.1754, 0.1381, 0.3875], ["H", "2a", 0.2758, 0.2954, 0.248], ["H", "2a", 0.1743, 0.459, 0.7108], ["H", "2a", 0.2952, 0.0057, 0.713], ["H", "2a", 0.336, 0.0464, 0.2927], ["H", "2a", 0.43, 0.386, 0.3522], ["H", "2a", 0.3243, 0.2986, 0.5189], ["Fe", "2a", 0.2385, 0.7069, 0.2294], ["C", "2a", 0.0263, 0.9129, 0.7341], ["C", "2a", 0.0832, 0.4536, 0.5739], ["C", "2a", 0.1814, 0.0673, 0.3194], ["C", "2a", 0.159, 0.9757, 0.6518], ["C", "2a", 0.3, 0.3412, 0.381], ["Br", "2a", 0.1032, 0.2188, 0.8523], ["Br", "2a", 0.2772, 0.6945, 0.586], ["Br", "2a", 0.3988, 0.8462, 0.1173], ["Br", "2a", 0.3687, 0.5681, 0.0775]], "relaxed_in": "r²SCAN+rVV10", "starting_structure": "a measured one from the Crystallography Open Database"}, "ground_state": {"method": "r²SCAN+rVV10", "program": "dft", "energy_above_hull_meV_per_atom": 167, "magnetic_order": "antiferromagnetic"}, "notes_on_the_results": {"notes": ["Electrons: 11.9 mₑ along c, 270 along b and 4200 along a, with a harmonic mean of 34.2. Their density-of-states mass, with all bands and valleys, is 15.8 mₑ. At the edge's own wavevector, the next band of its spin lies 0.01 eV higher. Among the states within 0.1 eV of the edge, that vertical distance falls to zero.", "Holes: 1.87 mₑ along c, 51 along b and 650 along a, with a harmonic mean of 5.41. Their density-of-states mass, with all bands and valleys, is 8.36 mₑ. At the edge's own wavevector, the next band of its spin lies 0.01 eV lower. Among the states within 0.1 eV of the edge, that vertical distance falls to zero.", "HSE06 puts a band edge in another valley, so the masses may differ from these.", "The magnetic cell is twice as large as the crystal's primitive cell. That folds the bands, so the next band can be the same one, brought from another wavevector.", "The remaining notes are on the crystal's structure and ground state.", "The crystal's relaxation moved far from the starting structure.", "Its volume ends 7% smaller than in the measured structure from which it began. The calculation leaves out thermal and zero-point expansion."], "on_the_method": {"known_error": "We have no test on magnets or on crystals of molecules or on bands as narrow as its electrons' and holes', whose masses depend strongly on the functional, and whose real carriers often hop as small polarons."}}, "run_times": {"this_property": ["r²SCAN+rVV10 single point with band energies, 8 runs (84 atoms, 32 k-points, spin-polarised): from 82 s (bands at 1 k-point) to 13 min (bands at 160 k-points) on 16 vCPUs (Intel Xeon), summing to 67 min.", "BoltzTraP2, band interpolation and Boltzmann transport (84 atoms, 48 bands, 280 irreducible k-points): 7 s on 4 vCPUs (AMD EPYC).", "Together these used 18 vCPU-hours."]}}